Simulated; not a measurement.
{"series": "The Σ13 (510)[001] symmetric tilt boundary in bcc crystals", "what_changes": "the crystal", "about": "These values are gathered from the members' own records, and the series may have further members that aren't given here. A pair of members is compared in the methods that have both. The methods disagree on it if two put it in opposite orders, each by more than any stated margin, and it's otherwise too close to tell if one is within that margin. Signs are counted likewise. A percentage is null where the mean size is within the margin. Agreement between methods doesn't show that they're right.", "quantities": [{"quantity": "the boundary's energy, in J/m²", "methods_and_checks": [{"for": ["Fe"], "about": "DFT at 0 K in the DFT code, on the lowest form that a search with potentials found, but for any that was set aside. The parted faces keep the boundary's repeat, with no larger reconstruction, and may keep part of the boundary. This sort missed its lab check, of clean boundaries in metals. The median of three of our higher-energy boundaries stood for a polycrystal. The energies were measured hot, and ours are at 0 K. Works of separation are unchecked."}, {"for": ["Mo", "Nb", "Ta", "W"], "about": "DFT at 0 K in the DFT code, on the lowest form that a search with potentials found, but for any that was set aside. r²SCAN relaxed it, and PBEsol and RPBE are single points, scaled to their own bulk volumes. The parted faces keep the boundary's repeat, with no larger reconstruction, and may keep part of the boundary. This sort missed its lab check, of clean boundaries in metals. The median of three of our higher-energy boundaries stood for a polycrystal. The energies were measured hot, and ours are at 0 K. Works of separation are unchecked."}, {"for": ["V"], "about": "DFT at 0 K in the DFT code, on the lowest form that a search with potentials found, but for any that was set aside. The parted faces keep the boundary's repeat, with no larger reconstruction, and may keep part of the boundary. This sort missed its lab check, of clean boundaries in metals. The median of three of our higher-energy boundaries stood for a polycrystal. The energies were measured hot, and ours are at 0 K. Works of separation are unchecked."}], "members": [{"member": "Fe", "note": "r²SCAN gives bulk iron a moment of 2.65 μB, where our other three methods give 2.0 to 2.2, so it's the outlier in magnetism, though it's the main method here.", "r²SCAN": 1.261, "PBEsol": 1.621, "RPBE": 1.334}, {"member": "Mo", "r²SCAN": 1.951, "PBEsol": 1.903, "RPBE": 1.745}, {"member": "Nb", "r²SCAN": 1.105, "PBEsol": 1.162, "RPBE": 1.064}, {"member": "Ta", "r²SCAN": 1.392, "PBEsol": 1.391, "RPBE": 1.279}, {"member": "V"}, {"member": "W", "r²SCAN": 2.472, "PBEsol": 2.357, "RPBE": 2.199}]}, {"quantity": "the work of separation, in J/m²", "methods_and_checks": [{"for": ["Fe"], "about": "DFT at 0 K in the DFT code, on the lowest form that a search with potentials found, but for any that was set aside. The parted faces keep the boundary's repeat, with no larger reconstruction, and may keep part of the boundary. This sort missed its lab check, of clean boundaries in metals. The median of three of our higher-energy boundaries stood for a polycrystal. The energies were measured hot, and ours are at 0 K. Works of separation are unchecked."}, {"for": ["Mo", "Nb", "Ta", "W"], "about": "DFT at 0 K in the DFT code, on the lowest form that a search with potentials found, but for any that was set aside. r²SCAN relaxed it, and PBEsol and RPBE are single points, scaled to their own bulk volumes. The parted faces keep the boundary's repeat, with no larger reconstruction, and may keep part of the boundary. This sort missed its lab check, of clean boundaries in metals. The median of three of our higher-energy boundaries stood for a polycrystal. The energies were measured hot, and ours are at 0 K. Works of separation are unchecked."}, {"for": ["V"], "about": "DFT at 0 K in the DFT code, on the lowest form that a search with potentials found, but for any that was set aside. The parted faces keep the boundary's repeat, with no larger reconstruction, and may keep part of the boundary. This sort missed its lab check, of clean boundaries in metals. The median of three of our higher-energy boundaries stood for a polycrystal. The energies were measured hot, and ours are at 0 K. Works of separation are unchecked."}], "members": [{"member": "Fe", "note": "r²SCAN gives bulk iron a moment of 2.65 μB, where our other three methods give 2.0 to 2.2, so it's the outlier in magnetism, though it's the main method here.", "r²SCAN": 3.61, "PBEsol": 4.67, "RPBE": 3.16}, {"member": "Mo", "r²SCAN": 4.9, "PBEsol": 5.17, "RPBE": 4.21}, {"member": "Nb", "r²SCAN": 3.84, "PBEsol": 4.13, "RPBE": 3.29}, {"member": "Ta", "r²SCAN": 4.15, "PBEsol": 4.34, "RPBE": 3.56}, {"member": "V"}, {"member": "W", "r²SCAN": 5.96, "PBEsol": 6.09, "RPBE": 5.17}]}, {"quantity": "the excess volume, in Å³/Å²", "methods_and_checks": [{"for": ["Fe"], "about": "DFT at 0 K in the DFT code, on the lowest form that a search with potentials found, but for any that was set aside. The parted faces keep the boundary's repeat, with no larger reconstruction, and may keep part of the boundary. This sort missed its lab check, of clean boundaries in metals. The median of three of our higher-energy boundaries stood for a polycrystal. The energies were measured hot, and ours are at 0 K. Works of separation are unchecked."}, {"for": ["Mo", "Nb", "Ta", "W"], "about": "DFT at 0 K in the DFT code, on the lowest form that a search with potentials found, but for any that was set aside. r²SCAN relaxed it, and PBEsol and RPBE are single points, scaled to their own bulk volumes. The parted faces keep the boundary's repeat, with no larger reconstruction, and may keep part of the boundary. This sort missed its lab check, of clean boundaries in metals. The median of three of our higher-energy boundaries stood for a polycrystal. The energies were measured hot, and ours are at 0 K. Works of separation are unchecked."}, {"for": ["V"], "about": "DFT at 0 K in the DFT code, on the lowest form that a search with potentials found, but for any that was set aside. The parted faces keep the boundary's repeat, with no larger reconstruction, and may keep part of the boundary. This sort missed its lab check, of clean boundaries in metals. The median of three of our higher-energy boundaries stood for a polycrystal. The energies were measured hot, and ours are at 0 K. Works of separation are unchecked."}], "members": [{"member": "Fe", "note": "r²SCAN gives bulk iron a moment of 2.65 μB, where our other three methods give 2.0 to 2.2, so it's the outlier in magnetism, though it's the main method here.", "r²SCAN": 0.29}, {"member": "Mo", "r²SCAN": 0.22}, {"member": "Nb", "r²SCAN": 0.14}, {"member": "Ta", "r²SCAN": 0.18}, {"member": "V"}, {"member": "W", "r²SCAN": 0.27}]}]}